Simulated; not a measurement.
{"reaction": "NbCl5(PMe3) → NbCl5 + PMe3", "what": "Loss of PMe3 from pentachloro(trimethylphosphine)niobium as a neutral molecule, in the gas", "ligands": {"PMe3": "trimethylphosphine"}, "about": "Each species is calculated as one uncharged molecule in vacuum, in its lowest form found, whatever its form in a real solid, liquid or vapour. Molecules are chosen to fill series, and some have never been made.", "series": ["Loss of PMe3 from MCl5(PMe3) as a neutral molecule, in the gas", "Loss of L from NbCl5L as a neutral molecule, in the gas"], "method": {"program": "The DFT code, in Gaussian basis sets, with all electrons and scalar relativity (X2C).", "structures": "Shapes, conformers and spins were searched with the learned potential OrbMol-v2. The lowest few of each spin were then relaxed in PBE0-D3(BJ), which also gave the harmonic vibrations. That used x2c-TZVPPall on C and H, and the energies' basis on other atoms.", "energies": "Single points on those structures, each with a search for lower electronic states, in x2c-TZVPPall (quadruple zeta from K on) with added diffuse functions, and with no counterpoise correction. Open shells are unrestricted, and so is a singlet where that lowers it. Each species has the spin that is lowest in ωB97M-V, which is the main method. ωB97M(2) is a double hybrid.", "CCSD(T)": "On restricted Hartree–Fock orbitals, in x2c-TZVPPall, plus MP2's change on going to x2c-QZVPPall with added diffuse functions. Hf to Hg instead have cc-pwCVTZ-PP and cc-pwCVQZ-PP, with core potentials. The valence is correlated, with any shells just under it, and the rest is frozen. It isn't extrapolated to a complete basis.", "thermal_terms": "An ideal gas at 1 bar, of rigid rotors with PBE0-D3(BJ)'s unscaled harmonic vibrations. The entropy of modes under about 100 cm⁻¹ is damped by Grimme's formula. Only one conformer counts, so entropies and free energies of floppy molecules are rough. All the methods share these terms, and the spin–orbit shift.", "charges_and_bond_orders": "Intrinsic charges and spin populations come from the DFT code's own form of intrinsic atomic orbitals, and bond orders are Wiberg–Mayer indices in similar orbitals.", "spin_orbit_coupling": "Its shift is that of self-consistent two-component PBE0, in a triple-zeta basis with spin–orbit core potentials on heavy atoms. A light degenerate radical has its first-order lowering instead, and a free F, Cl or Br atom has its hydride's shift plus that lowering (an atom's from the DFT code's built-in PBE atom)."}, "check_against_measurements": "This reaction counts as unchecked, as the check had too few cases like it. On 25 measured binding enthalpies of neutral ligands (mostly CO on transition metals, and amines and ethers on group 13), ωB97M-V is off by a mean of 13 kJ/mol (12%), and misses the marks that were set beforehand.", "check_of_the_search": "Of 139 random reactions that were searched again, with 2.5 times the effort and other random starts, 0 of 263 species and 2 of 32 saddles came out over 4 kJ/mol lower. The largest fall in a barrier was 41 kJ/mol (13%). The reaction enthalpies moved by a mean of 0.1 kJ/mol (0.04%). That leaves out 1 whose repeat hadn't ended.", "products_less_reactants": {"enthalpy_at_298_K_kJ_per_mol": {"ωB97M-V": 126.4, "PBE0-D3(BJ)": 133.1, "r²SCAN-D4": 122.0, "ωB97M(2)": 131.2, "CCSD(T)": 129.1}, "agreement": "The 5 values agree on its sign. They span 11 kJ/mol, or 9% of ωB97M-V's.", "its_parts_kJ_per_mol": {"ωB97M-V electronic energy": 134.0, "spin–orbit shift": -0.1, "PBE0-D3(BJ) zero-point energy": -6.4, "heating to 298 K": -1.1}, "PBE0-D3(BJ)_entropy_at_298_K_J_per_mol_K": 158, "ωB97M-V_Gibbs_energy_at_1_bar_kJ_per_mol": {"298 K": 79, "500 K": 46, "700 K": 14}, "D3(BJ)_dispersion's_part_of_PBE0's_value_kJ_per_mol": 33.6}, "the_broken_bond_in_PBE0-D3(BJ)": {"ligand": "PMe3", "distances_Å": {"Nb–P": 2.696}, "bond_order": 0.48, "relaxed_force_constant_N_per_m": 108, "ligand's_intrinsic_charge_e": 0.36, "ligand's_Bader_charge_e": 0.25, "electronic_energy_to_part_the_unrelaxed_fragments_kJ_per_mol": 186, "their_relaxation_afterwards_kJ_per_mol": {"the rest": -34, "the ligand": -11}}, "ceilings_on_the_rate": {"method": "A rough ceiling, as no path was searched: the equilibrium constant, times the rate at which the two products would rejoin if every collision of hard spheres 5 Å across did so, and at most kT/h. A barrier to rejoining, a change of spin or the need to line up makes the real rate lower, perhaps by powers of ten. It's the forward rate alone, in the high-pressure limit, so a small molecule at a reactor's pressure can be far slower, and a surface far faster. The rates aren't checked against measurements, and an error of 10 kJ/mol changes one 8-fold at 300 °C. The methods share their entropies, whose error can be tenfold too, and isn't in the spread.", "200 °C": {"log10_of_the_rate_per_s": {"ωB97M-V": 4.1, "PBE0-D3(BJ)": 3.4, "r²SCAN-D4": 4.6, "ωB97M(2)": 3.6, "CCSD(T)": 3.8}, "spread_across_methods_in_powers_of_ten": 1.2, "in_ωB97M-V": {"set_by": "the products' parting", "ΔH_kJ_per_mol": 124, "log10_of_the_prefactor_of_exp(−ΔH/RT)_per_s": 17.8}}, "300 °C": {"log10_of_the_rate_per_s": {"ωB97M-V": 6.5, "PBE0-D3(BJ)": 5.9, "r²SCAN-D4": 6.9, "ωB97M(2)": 6.1, "CCSD(T)": 6.3}, "spread_across_methods_in_powers_of_ten": 1.0, "in_ωB97M-V": {"set_by": "the products' parting", "ΔH_kJ_per_mol": 122, "log10_of_the_prefactor_of_exp(−ΔH/RT)_per_s": 17.7}}, "400 °C": {"log10_of_the_rate_per_s": {"ωB97M-V": 8.2, "PBE0-D3(BJ)": 7.7, "r²SCAN-D4": 8.6, "ωB97M(2)": 7.8, "CCSD(T)": 8.0}, "spread_across_methods_in_powers_of_ten": 0.9, "in_ωB97M-V": {"set_by": "the products' parting", "ΔH_kJ_per_mol": 121, "log10_of_the_prefactor_of_exp(−ΔH/RT)_per_s": 17.6}}}, "species": [{"species": "NbCl5(PMe3)", "name": "pentachloro(trimethylphosphine)niobium", "formula": "C3H9Cl5NbP", "spin": "singlet", "starts_relaxed": {"by the learned potential": 40, "by DFT, until clearly higher": 2}, "in_PBE0-D3(BJ)": {"bonds_to_the_centre": [{"ligand": "Cl", "count": 1, "distances_Å": {"Nb–Cl": 2.342}, "bond_order": 0.87, "relaxed_force_constant_N_per_m": 176, "ligand's_intrinsic_charge_e": -0.34}, {"ligand": "Cl", "count": 3, "distances_Å": {"Nb–Cl": 2.33}, "bond_order": 0.9, "relaxed_force_constant_N_per_m": 185, "ligand's_intrinsic_charge_e": -0.33}, {"ligand": "Cl", "count": 1, "distances_Å": {"Nb–Cl": 2.288}, "bond_order": 0.96, "relaxed_force_constant_N_per_m": 235, "ligand's_intrinsic_charge_e": -0.28}, {"ligand": "PMe3", "count": 1, "distances_Å": {"Nb–P": 2.696}, "bond_order": 0.48, "relaxed_force_constant_N_per_m": 108, "ligand's_intrinsic_charge_e": 0.36}], "angles_degrees": {"Cl–Nb–Cl": [88, 89, 90, 97, 98, 100, 163, 164], "Cl–Nb–P": [78, 82, 85, 175]}, "centre's_charge_e": {"intrinsic": 1.22, "Bader": 2.42}, "dipole_moment_D": 5.91, "highest_filled_level_eV": -7.84, "orbital_gap_eV": 4.21, "zero_point_energy_kJ_per_mol": 319.4, "entropy_at_298_K_J_per_mol_K": 551, "strongest_harmonic_infrared_bands_[cm⁻¹,km/mol]": [[366, 60], [376, 325], [401, 171], [965, 39], [975, 123]], "atoms_Å": "Nb 0.000 0.000 0.000; Cl 1.701 1.498 0.589; Cl 0.855 -1.544 1.521; Cl -1.198 -1.734 -0.976; Cl -0.427 1.272 -1.904; Cl -1.621 0.892 1.346; C 2.697 0.326 -2.669; P 2.058 -0.897 -1.494; C 3.516 -1.365 -0.524; C 1.711 -2.358 -2.509; H 1.931 0.554 -3.409; H 3.588 -0.060 -3.167; H 2.942 1.242 -2.133; H 4.341 -1.626 -1.188; H 3.273 -2.214 0.112; H 3.806 -0.529 0.112; H 2.599 -2.654 -3.072; H 0.897 -2.134 -3.198; H 1.395 -3.177 -1.864"}}, {"species": "NbCl5", "name": "niobium pentachloride", "formula": "Cl5Nb", "spin": "singlet", "starts_relaxed": {"by the learned potential": 16, "by DFT, until clearly higher": 3}, "in_PBE0-D3(BJ)": {"bonds_to_the_centre": [{"ligand": "Cl", "count": 3, "distances_Å": {"Nb–Cl": 2.263}, "bond_order": 1.06, "relaxed_force_constant_N_per_m": 229, "ligand's_intrinsic_charge_e": -0.23}, {"ligand": "Cl", "count": 2, "distances_Å": {"Nb–Cl": 2.312}, "bond_order": 0.95, "relaxed_force_constant_N_per_m": 216, "ligand's_intrinsic_charge_e": -0.3}], "angles_degrees": {"Cl–Nb–Cl": [90, 120, 180]}, "centre's_charge_e": {"intrinsic": 1.28, "Bader": 2.43}, "dipole_moment_D": 0.0, "highest_filled_level_eV": -9.15, "orbital_gap_eV": 4.86, "zero_point_energy_kJ_per_mol": 17.7, "entropy_at_298_K_J_per_mol_K": 394, "strongest_harmonic_infrared_bands_[cm⁻¹,km/mol]": [[146, 7], [176, 6], [404, 246], [438, 264]], "atoms_Å": "Nb 0.000 0.000 0.000; Cl -1.418 -1.744 0.259; Cl -1.399 1.328 1.274; Cl 1.399 -1.327 -1.276; Cl -0.253 1.413 -1.749; Cl 1.671 0.332 1.489"}}, {"species": "PMe3", "name": "trimethylphosphine", "formula": "C3H9P", "smiles": "CP(C)C", "spin": "singlet"}], "run_times": ["search over shapes, conformers and spins, with the learned potential OrbMol-v2, 3 runs (6 to 19 atoms): 17 to 123 s each on 4 vCPUs (AMD EPYC).", "PBE0-D3(BJ) relaxations and vibrations, in the DFT code (19 atoms): 761 s on 8 vCPUs (AMD EPYC).", "single points in four functionals, with PBE0's charges and bond orders, in the DFT code (19 atoms): 215 s on 8 vCPUs (AMD EPYC).", "PBE0-D3(BJ) relaxations and vibrations, in the DFT code, 2 runs (6 to 13 atoms): 23 to 376 s each on 4 vCPUs (AMD EPYC).", "single points in four functionals, with PBE0's charges and bond orders, in the DFT code, 2 runs (6 to 13 atoms): 56 to 69 s each on 4 vCPUs (AMD EPYC).", "PBE0 single points without and with spin–orbit coupling, in the DFT code (19 atoms): 47 s on 8 vCPUs (AMD EPYC).", "CCSD(T) in a triple-zeta basis, and MP2 in a quadruple-zeta one, in the DFT code (19 atoms): 30 s on one H200.", "PBE0 single points without and with spin–orbit coupling, in the DFT code, 2 runs (6 to 13 atoms): 5 to 12 s each on 4 vCPUs (AMD EPYC).", "CCSD(T) in a triple-zeta basis, and MP2 in a quadruple-zeta one, in the DFT code, 2 runs (6 to 13 atoms): 18 to 39 s each on 16 vCPUs (AMD EPYC).", "PBE0-D3(BJ) single points of the two unrelaxed fragments, in the DFT code (6 atoms): 17 s on 8 vCPUs (AMD EPYC)."]}